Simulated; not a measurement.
{"formula": "KCuScF6", "space_group": "C2", "property": "effective masses", "method": {"name": "r²SCAN without spin–orbit coupling or phonons, as the bare bands' conductivity masses, averaged over each edge's carriers at 300 K", "program": "The DFT code and BoltzTraP2 26.3.1"}, "notes": ["A carrier's mass is the harmonic mean over directions.", "The distance to the next band is the least at one k-point, among the states within 0.1 eV of the edge.", "A density-of-states mass is that of one band with both spins which would hold as many carriers.", "The moments are held in their order, which a real crystal may have lost at 300 K. Another order, even of nearly the same energy, can halve or double a heavy mass.", "Values are capped at 50 mₑ. A heavier mass is only rough, and the interpolation's noise can make it far too light.", "Coordinates of k are in the reciprocal axes of the conventional cell.", "The remaining notes are on the crystal's structure and ground state.", "r²SCAN can choose the wrong magnetic order, or give one to a crystal that really has none."], "caution": "Some of these results are doubtful; see the notes after them.", "values": {"electron_mass_mₑ": "over 50", "electron_masses_by_direction_mₑ": {"at 3° from [101]": 46, "along b": 46, "at 2° from [10−1]": "over 50"}, "electron_density_of_states_mass_mₑ": 17, "effective_density_of_conduction_states_at_300_K_per_cm3": 1.8e+21, "conduction_bottom_at": "zone-boundary point k = (0, 1, 0.5)", "distance_to_the_next_conduction_band_of_its_spin_eV": 3.36, "distance_to_the_conduction_bottom_of_the_other_spin_eV": 3.4, "hole_mass_mₑ": "over 50", "hole_masses_by_direction_mₑ": {"at 15° from [10−1]": 47, "along b": "over 50", "at 14° from [101]": "over 50"}, "hole_density_of_states_mass_mₑ": 19, "effective_density_of_valence_states_at_300_K_per_cm3": 2.1e+21, "valence_top_at": "zone-boundary point k = (0, 0, 0.5)", "distance_to_the_next_valence_band_of_its_spin_eV": 0.91, "distance_to_the_valence_top_of_the_other_spin_eV": 0.78}, "structure": {"cell": {"a": 5.593, "b": 9.121, "c": 5.662, "beta": 92.46}, "sites": [["K", "2a", 0, 0, 0], ["Cu", "2b", 0, 0.322, 0.5], ["Sc", "2b", 0, 0.6613, 0.5], ["F", "4c", 0.1274, 0.4807, 0.6888], ["F", "4c", 0.1672, 0.7943, 0.7222], ["F", "4c", 0.186, 0.1763, 0.6738]], "relaxed_in": "r²SCAN", "starting_structure": "a calculated one from the Alexandria database"}, "ground_state": {"method": "r²SCAN", "program": "dft", "energy_above_hull_meV_per_atom": 54, "magnetic_order": "ferromagnetic", "kind_of_order_is_decided_in_this_method": false}, "notes_on_the_results": {"notes": ["Electrons, whose edge lies at the zone-boundary point k = (0, 1, 0.5): 45.7 mₑ at 3° from [101], 45.9 along b and 140 at 2° from [10−1], with a harmonic mean of 59. Their density-of-states mass, that of one band with both spins which would hold as many carriers as all their valleys do, is 17.4 mₑ. At the edge's own wavevector, the next band of its spin lies 3.62 eV higher. Among the states within 0.1 eV of the edge, that vertical distance falls to about 3.36 eV. The other spin's edge lies about 3.40 eV higher.", "Holes, whose edge lies at the zone-boundary point k = (0, 0, 0.5): 46.6 mₑ at 15° from [10−1], 73 along b and 280 at 14° from [101], with a harmonic mean of 77. Their density-of-states mass, that of one band with both spins which would hold as many carriers as all their valleys do, is 19.0 mₑ. At the edge's own wavevector, the next band of its spin lies 0.99 eV lower. Among the states within 0.1 eV of the edge, that vertical distance falls to about 0.91 eV. The other spin's edge lies about 0.78 eV lower.", "The gap of these bands, 1.51 eV, is well under HSE06's, 4.90, but HSE06 can overstate the gaps of such compounds, so either may be the nearer.", "The remaining notes are on the crystal's structure and ground state.", "The magnetic order is undecided, since the lowest states are too close to rank with confidence.", "Without a U, the gap in r²SCAN of a compound with moments on an open d shell can be several times too narrow."], "on_the_method": {"known_error": "We have no test on magnets or on bands as narrow as its electrons' and holes', whose masses depend strongly on the functional, and whose real carriers often hop as small polarons."}}, "run_times": {"this_property": ["r²SCAN single point with band energies, 4 runs (9 atoms, 256 k-points, spin-polarised): from 12 s (bands at 40 k-points) to 39 s (bands at 320 k-points) on 16 vCPUs (Intel Xeon), summing to 2.0 min.", "BoltzTraP2, band interpolation and Boltzmann transport (9 atoms, 2 bands, 116 irreducible k-points): 3 s on 4 vCPUs (Intel Xeon).", "Together these used 32 vCPU-minutes."]}}